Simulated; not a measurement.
{"formula": "BaPdGe3", "space_group": "I4mm", "property": "surface energy and work function", "of": {"face": "(1 0 1)", "terminations": ["Ge, with Pd at 0.45 Å beneath it as cut", "Ba, with Ge at 1.06 Å and Ge at 1.66 Å beneath it as cut"]}, "method": {"name": "r²SCAN on a slab", "program": "dft", "known_error": "In our r²SCAN tests, work functions were 0.2 eV too low on average and up to 0.7 (37 faces of 16 crystals), and five elements' mean surface energies within 21% of measurement; compounds' are untested."}, "notes": ["The surface stress is rough: in our test on one face of a metal, it went from 0.8 to 1.9 N/m with the mesh and the thickness.", "The cut breaks 23.0 Ba–Ge (3.41 to 3.49 Å), 11.5 Ba–Pd (3.58 to 3.68 Å), 3.8 Ge–Ge (2.73 Å) and 3.8 Pd–Ge (2.54 Å) bonds per nm², for the two new faces together.", "The slab's two sides differ, so its energy and stress are their means, and any pair of numbers is in the order of the terminations.", "The slab is bare and stoichiometric. A learned potential (PET-OMat) chose its cut and starting positions, from which r²SCAN relaxed it, with its middle held. A reconstruction may have been missed, and no other thickness was tried."], "structure": {"cell": {"a": 4.574, "c": 10.424}, "sites": [["Ba", "2a", 0, 0, 0], ["Pd", "2a", 0, 0, 0.3529], ["Ge", "2a", 0, 0, 0.6038], ["Ge", "4b", 0, 0.5, 0.2465]], "relaxed_in": "r²SCAN", "starting_structure": "a calculated one from the Materials Project", "slab": {"atoms": 20, "thickness_A": 16.8, "surface_cell": {"a": 4.57, "b": 6.13, "gamma": 111.9}}}, "values": {"mean_surface_energy_J_per_m2": 0.91, "work_function_eV": [4.69, 1.97], "mean_tensile_surface_stress_averaged_over_directions_N_per_m": 1.3, "outer_atoms_move_out_from_slab_middle_A": [{"Ge": -0.17}, {"Ba": -0.17}]}, "ground_state": {"method": "r²SCAN", "program": "dft", "energy_above_hull_meV_per_atom": 0, "magnetic_order": "none"}, "notes_on_the_results": {"notes": ["Another cut of this face gives 0.85 J/m², as the mean of its two sides."]}, "run_times": {"this_property": ["The learned potential PET-OMat, first guess at the structure, which DFT may not use (5 atoms): 6 s on 4 vCPUs (Intel Xeon).", "The learned potential PET-OMat, screening and relaxations of candidate slabs, 3 runs (at most 112 atoms): from 29 s (1 face) to 2.3 min (12 faces) on 16 vCPUs (AMD EPYC), summing to 3.4 min.", "r²SCAN relaxation in a fixed cell, 5 runs (cell with vacuum): from 18 s (15 atoms, 64 k-points, 4 steps) to 1.8 min (40 atoms, 30 k-points, 4 steps) on 16 vCPUs (AMD EPYC), summing to 4.8 min.", "r²SCAN single point, 7 runs: from 29 s (10 atoms, 1,053 k-points) to 2.8 min (40 atoms, 63 k-points, cell with vacuum) on 16 vCPUs, summing to 9.2 min.", "r²SCAN single point, 3 runs: from 68 s (15 atoms, 144 k-points, cell with vacuum) to 1.7 min (5 atoms, 1,872 k-points) on 4 vCPUs (AMD EPYC), summing to 4.0 min.", "Together these used 4.9 vCPU-hours.", "These runs were for 5 cuts of its faces together."]}}